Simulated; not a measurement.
{"material": "amorphous AlBO₃ on InGaAs₂", "family": "amorphous insulators on silicon, germanium and other cubic channels", "design": {"channel": "InGaAs2", "host": "Al", "guest": "B", "share": 0.5, "nitrogen": 0}, "what": "one cell of amorphous AlBO₃", "formula": "Al26B26O78", "method": "Quenched from the melt with the learned potential PET-MAD, which also gave the vibrations, and relaxed with its cell in r²SCAN (our DFT code). The gap with vibrations is from one snapshot, so its difference from the gap at rest is noisy. A gap is at Γ. It passes over one filled level for every 20 anions, and up to as many empty ones that are spread over fewer than ten atoms. The optical permittivity is from r²SCAN in VASP.", "check_against_measurements": {"summary": "This method failed its check, against internal photoemission from one group on 12 channels and photoemission from seven groups on silicon. Between channels, a change in the insulator's conduction edge over the channel's valence edge was 0.68 eV off (root mean square), where 0.5 was allowed and predicting no change gives 0.70. A change of insulator was 0.69 eV off for electrons, against 0.64, and 0.87 for holes, against 0.92. Without silica, both were about twice as far off as predicting no change. Against internal photoemission, the conduction edges of insulators other than silica lay 0.5 eV too low on silicon, on average, and 0.5 eV too high on germanium. Barriers for holes were 0.7 eV too high on average, and Al₂O₃'s and HfO₂'s on silicon 0.9 to 2.3 eV too high. Nine of the alloy channels weren't compared, SiGe among them. The channel's gap, which the barrier for electrons subtracts, is unchecked, as are the density, the permittivity and the bonds.", "properties": {}}, "caveats": ["By our own rule, a cell is partly crystallised if its cations' strongest Bragg peak is over half a perfect crystal's. Glassy ones have 0.15 to 0.4 of it, and some lie between.", "The hybrid's gaps of these glasses can miss those of real films by about 2 eV either way. Silica's is 9.9 eV against a measured 8.9 (Afanas'ev and Stesmans, 2000)."], "quench_ps": 13.8, "partly_crystallised": false, "density_g_cm3": 2.15, "optical_permittivity_zz": 2.233, "gap_ev": {"r2scan": 4.768, "hse06": 5.873, "dielectric_dependent_pbe0": 8.626, "dielectric_dependent_pbe0_with_vibrations": 8.315}, "cations": {"Al": {"anions_around": 4.385, "median_bond_angstrom": 1.804}, "B": {"anions_around": 3.077, "median_bond_angstrom": 1.375}}, "largest_force_left_ev_angstrom": 0.063, "structure_from_learned_potential": {"lattice_angstrom": [[11.987, 0.0, 0.0], [0.0, 11.987, 0.0], [0.0, 0.0, 11.987]], "sites_fractional": [["O", 0.6545, 0.3156, 0.6053], ["O", 0.6839, 0.6675, 0.4057], ["O", 0.2212, 0.019, 0.1605], ["O", 0.8547, 0.6102, 0.3298], ["Al", 0.6554, 0.9204, 0.5456], ["O", 0.1469, 0.9505, 0.7018], ["O", 0.2496, 0.7782, 0.8284], ["O", 0.9799, 0.0751, 0.6108], ["O", 0.2126, 0.1156, 0.8287], ["Al", 0.9793, 0.6462, 0.5953], ["B", 0.4439, 0.4353, 0.0399], ["B", 0.3986, 0.7186, 0.3325], ["B", 0.0888, 0.4926, 0.1523], ["B", 0.6967, 0.3637, 0.6937], ["Al", 0.7728, 0.4691, 0.8451], ["Al", 0.5176, 0.6163, 0.9093], ["O", 0.1488, 0.5912, 0.1465], ["O", 0.9997, 0.0835, 0.8513], ["Al", 0.8383, 0.3304, 0.4269], ["Al", 0.0534, 0.1938, 0.5411], ["O", 0.952, 0.5107, 0.6316], ["O", 0.1811, 0.9585, 0.439], ["O", 0.4972, 0.4238, 0.4331], ["O", 0.7679, 0.6119, 0.8015], ["Al", 0.0822, 0.0836, 0.7287], ["B", 0.2306, 0.0726, 0.4438], ["O", 0.5162, 0.991, 0.569], ["O", 0.6113, 0.6378, 0.0186], ["O", 0.7016, 0.7132, 0.6424], ["O", 0.327, 0.5016, 0.5544], ["O", 0.267, 0.7918, 0.5728], ["Al", 0.5917, 0.2603, 0.0618], ["O", 0.9934, 0.0065, 0.0997], ["O", 0.558, 0.082, 0.3479], ["B", 0.0029, 0.7642, 0.9491], ["B", 0.251, 0.0492, 0.9157], ["O", 0.7395, 0.4912, 0.9978], ["B", 0.5356, 0.0018, 0.684], ["O", 0.8561, 0.6887, 0.5076], ["O", 0.2631, 0.2465, 0.2092], ["Al", 0.8601, 0.7427, 0.8246], ["B", 0.8087, 0.7571, 0.6052], ["O", 0.5141, 0.7155, 0.326], ["O", 0.077, 0.2661, 0.8918], ["O", 0.2753, 0.403, 0.3468], ["O", 0.224, 0.5917, 0.8956], ["Al", 0.9967, 0.3438, 0.9892], ["O", 0.7359, 0.307, 0.081], ["B", 0.2703, 0.323, 0.2806], ["O", 0.3047, 0.0556, 0.5549], ["O", 0.9232, 0.6852, 0.9448], ["O", 0.1811, 0.9608, 0.947], ["B", 0.5438, 0.1173, 0.2392], ["O", 0.4519, 0.1117, 0.1776], ["B", 0.248, 0.5096, 0.8083], ["O", 0.9714, 0.1904, 0.0248], ["O", 0.3655, 0.2699, 0.8173], ["Al", 0.4925, 0.3564, 0.8234], ["O", 0.1258, 0.2177, 0.6733], ["O", 0.3409, 0.815, 0.3212], ["Al", 0.3738, 0.4958, 0.4153], ["Al", 0.3132, 0.1038, 0.2192], ["O", 0.905, 0.4088, 0.098], ["O", 0.5076, 0.3698, 0.1026], ["O", 0.624, 0.927, 0.7066], ["O", 0.5729, 0.6343, 0.776], ["O", 0.6455, 0.3887, 0.7953], ["B", 0.2979, 0.6967, 0.8812], ["Al", 0.225, 0.5285, 0.0283], ["O", 0.8712, 0.1399, 0.1882], ["O", 0.327, 0.0875, 0.3667], ["Al", 0.2009, 0.8389, 0.3499], ["B", 0.1776, 0.7277, 0.5387], ["O", 0.856, 0.3575, 0.2782], ["O", 0.7537, 0.8418, 0.8337], ["O", 0.9332, 0.6671, 0.1654], ["B", 0.602, 0.7474, 0.3875], ["B", 0.9431, 0.104, 0.1107], ["O", 0.7988, 0.8743, 0.5755], ["Al", 0.4349, 0.1455, 0.8667], ["Al", 0.1232, 0.9373, 0.0998], ["Al", 0.1447, 0.8745, 0.8281], ["O", 0.1204, 0.8358, 0.2251], ["O", 0.3537, 0.0666, 0.9559], ["O", 0.1171, 0.6701, 0.6158], ["O", 0.395, 0.6882, 0.9329], ["B", 0.7933, 0.6533, 0.415], ["O", 0.0271, 0.4563, 0.239], ["O", 0.3364, 0.5402, 0.7464], ["O", 0.1376, 0.7346, 0.4317], ["Al", 0.6436, 0.1528, 0.4501], ["B", 0.8424, 0.6298, 0.2175], ["O", 0.1552, 0.1582, 0.4464], ["Al", 0.7666, 0.2327, 0.2222], ["B", 0.802, 0.391, 0.0305], ["O", 0.4867, 0.0683, 0.7559], ["O", 0.8048, 0.4077, 0.7014], ["O", 0.0085, 0.8277, 0.8532], ["B", 0.0181, 0.1673, 0.9178], ["O", 0.8089, 0.4478, 0.5055], ["B", 0.6756, 0.6562, 0.7375], ["O", 0.3452, 0.4752, 0.0752], ["O", 0.8616, 0.3711, 0.9209], ["O", 0.6142, 0.8502, 0.43], ["O", 0.5431, 0.2326, 0.9242], ["O", 0.1071, 0.4327, 0.053], ["O", 0.7257, 0.0587, 0.527], ["O", 0.7313, 0.2396, 0.373], ["O", 0.4784, 0.4657, 0.9274], ["Al", 0.0642, 0.7192, 0.165], ["Al", 0.5212, 0.3428, 0.5457], ["Al", 0.2074, 0.266, 0.793], ["O", 0.9478, 0.2712, 0.4901], ["B", 0.6973, 0.584, 0.0618], ["O", 0.0773, 0.7864, 0.0335], ["O", 0.6315, 0.1722, 0.1813], ["O", 0.7451, 0.603, 0.163], ["O", 0.7926, 0.0204, 0.75], ["O", 0.4586, 0.404, 0.6724], ["O", 0.1943, 0.4145, 0.8114], ["O", 0.901, 0.7393, 0.6825], ["O", 0.348, 0.6183, 0.3468], ["Al", 0.8445, 0.0194, 0.614], ["Al", 0.4313, 0.0786, 0.4754], ["O", 0.5112, 0.2005, 0.5084], ["B", 0.7281, 0.9317, 0.7724], ["Al", 0.2317, 0.9296, 0.5804], ["B", 0.3722, 0.4828, 0.6516], ["B", 0.8606, 0.4553, 0.6045], ["B", 0.9277, 0.4077, 0.2112]]}, "structure_after_r2scan": {"lattice_angstrom": [[11.886, 0.013, -0.226], [0.013, 12.211, 0.167], [-0.226, 0.167, 11.875]], "sites_fractional": [["O", 0.6536, 0.3148, 0.6007], ["O", 0.7, 0.7092, 0.3699], ["O", 0.2171, 0.0189, 0.1669], ["O", 0.8597, 0.6096, 0.3294], ["Al", 0.6509, 0.9249, 0.5493], ["O", 0.1434, 0.9582, 0.7085], ["O", 0.2407, 0.7826, 0.8374], ["O", 0.9775, 0.0807, 0.6122], ["O", 0.2105, 0.1185, 0.8359], ["Al", 0.9837, 0.6482, 0.5933], ["B", 0.4442, 0.4332, 0.0323], ["B", 0.3911, 0.7193, 0.3463], ["B", 0.0901, 0.4924, 0.1511], ["B", 0.6969, 0.3635, 0.6894], ["Al", 0.7734, 0.4659, 0.8401], ["Al", 0.5219, 0.609, 0.8947], ["O", 0.1477, 0.5897, 0.1379], ["O", 0.9966, 0.089, 0.8544], ["Al", 0.8354, 0.3372, 0.427], ["Al", 0.0511, 0.198, 0.5422], ["O", 0.9499, 0.5151, 0.626], ["O", 0.1769, 0.9624, 0.4436], ["O", 0.4912, 0.4282, 0.4276], ["O", 0.7764, 0.6074, 0.7966], ["Al", 0.0806, 0.0897, 0.7342], ["B", 0.2248, 0.0753, 0.4468], ["O", 0.5145, 0.9976, 0.5777], ["O", 0.6148, 0.6307, 0.0091], ["O", 0.7057, 0.7114, 0.6338], ["O", 0.3103, 0.4807, 0.543], ["O", 0.2632, 0.8004, 0.591], ["Al", 0.593, 0.2589, 0.0616], ["O", 0.9895, 0.005, 0.1043], ["O", 0.5603, 0.0849, 0.3542], ["B", 0.0116, 0.7615, 0.9487], ["B", 0.2519, 0.0501, 0.9231], ["O", 0.7386, 0.4834, 0.992], ["B", 0.5383, 0.0003, 0.6938], ["O", 0.8595, 0.6972, 0.5014], ["O", 0.2631, 0.2439, 0.1987], ["Al", 0.8693, 0.7337, 0.8219], ["B", 0.8117, 0.7597, 0.5988], ["O", 0.5074, 0.7077, 0.3425], ["O", 0.0778, 0.2657, 0.8962], ["O", 0.2738, 0.4092, 0.3184], ["O", 0.2277, 0.5923, 0.8858], ["Al", 0.998, 0.3403, 0.9916], ["O", 0.7378, 0.3031, 0.0809], ["B", 0.2722, 0.3248, 0.2614], ["O", 0.301, 0.0591, 0.5622], ["O", 0.9474, 0.6712, 0.9375], ["O", 0.1808, 0.9635, 0.9539], ["B", 0.5447, 0.1176, 0.2433], ["O", 0.4498, 0.1106, 0.1813], ["B", 0.2488, 0.5084, 0.8041], ["O", 0.9746, 0.1892, 0.0304], ["O", 0.3648, 0.2663, 0.8157], ["Al", 0.4933, 0.3518, 0.8204], ["O", 0.1248, 0.2214, 0.6758], ["O", 0.3387, 0.8181, 0.3423], ["Al", 0.3639, 0.4948, 0.4067], ["Al", 0.3116, 0.1033, 0.2216], ["O", 0.9073, 0.4041, 0.0969], ["O", 0.5078, 0.3657, 0.0976], ["O", 0.6268, 0.9238, 0.7133], ["O", 0.5797, 0.6236, 0.7627], ["O", 0.6461, 0.3847, 0.7903], ["B", 0.2982, 0.6972, 0.8733], ["Al", 0.2209, 0.523, 0.0185], ["O", 0.8745, 0.1391, 0.1939], ["O", 0.3221, 0.0913, 0.3715], ["Al", 0.1967, 0.842, 0.3617], ["B", 0.1764, 0.7331, 0.5561], ["O", 0.8585, 0.3562, 0.2781], ["O", 0.758, 0.8254, 0.8368], ["O", 0.9337, 0.6766, 0.1647], ["B", 0.5976, 0.7601, 0.3872], ["B", 0.9437, 0.1027, 0.1164], ["O", 0.7975, 0.876, 0.5718], ["Al", 0.4359, 0.1431, 0.8694], ["Al", 0.1203, 0.936, 0.1054], ["Al", 0.1402, 0.8809, 0.8356], ["O", 0.1217, 0.8326, 0.2307], ["O", 0.3576, 0.0653, 0.9623], ["O", 0.123, 0.6651, 0.6296], ["O", 0.4038, 0.6866, 0.9087], ["B", 0.8013, 0.6711, 0.4012], ["O", 0.0288, 0.459, 0.2391], ["O", 0.3297, 0.5333, 0.7324], ["O", 0.1294, 0.7441, 0.4484], ["Al", 0.6428, 0.159, 0.4557], ["B", 0.8475, 0.6284, 0.2143], ["O", 0.148, 0.1591, 0.4468], ["Al", 0.7697, 0.2303, 0.2257], ["B", 0.8027, 0.3852, 0.0281], ["O", 0.492, 0.0625, 0.7678], ["O", 0.8042, 0.4105, 0.697], ["O", 0.0033, 0.8328, 0.8565], ["B", 0.0178, 0.169, 0.9222], ["O", 0.8014, 0.4525, 0.4993], ["B", 0.6825, 0.6511, 0.7285], ["O", 0.3465, 0.4751, 0.0659], ["O", 0.8614, 0.3662, 0.9191], ["O", 0.5927, 0.854, 0.4417], ["O", 0.5454, 0.2316, 0.9228], ["O", 0.1082, 0.429, 0.0556], ["O", 0.7228, 0.0612, 0.5351], ["O", 0.7319, 0.2416, 0.3757], ["O", 0.4783, 0.4624, 0.9187], ["Al", 0.0695, 0.7175, 0.1671], ["Al", 0.5165, 0.3444, 0.5408], ["Al", 0.2069, 0.2678, 0.7982], ["O", 0.948, 0.2838, 0.4963], ["B", 0.701, 0.5749, 0.0548], ["O", 0.0824, 0.7896, 0.0369], ["O", 0.6318, 0.1716, 0.1843], ["O", 0.755, 0.5895, 0.156], ["O", 0.8052, 0.0014, 0.7552], ["O", 0.4541, 0.3988, 0.6676], ["O", 0.1981, 0.4137, 0.8238], ["O", 0.9066, 0.7396, 0.679], ["O", 0.3334, 0.6229, 0.3507], ["Al", 0.8465, 0.0151, 0.6166], ["Al", 0.4267, 0.0838, 0.484], ["O", 0.5066, 0.2047, 0.5072], ["B", 0.7354, 0.9183, 0.778], ["Al", 0.2272, 0.9359, 0.5895], ["B", 0.362, 0.4712, 0.6423], ["B", 0.8574, 0.4603, 0.599], ["B", 0.93, 0.4067, 0.2115]]}, "run_times": ["r²SCAN and HSE06 on the channel's crystal in our DFT code (8 atoms): 279 s on 16 vCPUs (AMD EPYC).", "melt, quench and vibrations of the glass with PET-MAD, 6 runs (130 atoms): 977 to 2,703 s each on 4 vCPUs (AMD EPYC, Intel Xeon).", "r²SCAN relaxation of the glass in our DFT code, 6 runs (130 atoms): 220 to 573 s each on 16 vCPUs (AMD EPYC, Intel Xeon).", "levels of the glass in our DFT code, once with HSE06 and twice with dielectric-dependent PBE0, 6 runs (130 atoms): 246 to 554 s each on 16 vCPUs (AMD EPYC, Intel Xeon).", "melt and quench of the insulator on the channel with PET-MAD, 10 runs (275 atoms): 902 to 1,653 s each on 16 vCPUs (AMD EPYC, Intel Xeon).", "r²SCAN relaxation of the stack in our DFT code, 10 runs (275 atoms): 171 to 714 s each on 16 vCPUs (AMD EPYC, Intel Xeon)."]}